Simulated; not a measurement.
{"formula": "K2O", "space_group": "Fm-3m", "property": "relaxed structure and ground state", "method": {"name": "rVV10", "program": "VASP 6.6.1", "in_general": "The crystal is relaxed with density functional theory in VASP, a plane-wave PAW code, using rVV10, a nonlocal van der Waals functional, with spin. DFT starts from a learned potential's guess (PET-MAD or PET-OMat) where that lies near the starting structure, and from the starting structure too where the guess goes far. A few collinear magnetic orders are tried wherever a moment survives, and the relaxation keeps the starting symmetry unless such an order lowers it. All this is at 0 K, for perfectly ordered crystals, without zero-point energy, spin–orbit coupling or a Hubbard U. VASP gives the energies, forces and stresses, and our own optimiser moves the atoms and the cell, with the stress corrected for the finite cutoff."}, "values": {"volume_Å3_per_atom": 21.84, "density_g_per_cm3": 2.39, "formation_energy_eV_per_atom": -1.239, "band_gap_eV": 1.57, "least_direct_gap_eV": 2.07, "magnetic_order": "none"}, "structure": {"cell": {"a": 6.4}, "sites": [["K", "8c", 0.25, 0.25, 0.25], ["O", "4a", 0, 0, 0]], "relaxed_in": "rVV10", "starting_structure": "a measured one from the Crystallography Open Database", "before_relaxation": {"space_group": "Fm-3m", "cell": {"a": 6.436}, "sites": [["K", "8c", 0.25, 0.25, 0.25], ["O", "4a", 0, 0, 0]]}}, "measured": ["Measured at an unlisted temperature: a = 6.436 Å (Zintl et al., Zeitschrift für Elektrochemie und angewandte physikalische Chemie 40, 588, 1934; COD 1010878). Cells that old were often given in kX units, and so may be 0.2% too short. The relaxed volume is 1.7% smaller."], "notes_on_the_results": {"notes": ["Relaxed K₂O: space group Fm-3m, 3 atoms in the primitive cell, 21.84 Å³ per atom, 2.39 g/cm³", "Neighbours: K has 4 O at 2.77 Å [KO₄ tetrahedron]. O has 8 K at 2.77 Å [OK₈ cube]. The shortest K–K distance is 3.20 Å.", "Formation energy: −1.239 eV per atom, from bcc K (space group Im-3m) and O₂ molecules.", "Magnetism: no moments survive from a start with parallel spins.", "Band gap (rVV10): 1.57 eV, indirect, from X to Γ. The least direct gap is 2.07 eV, at Γ."]}, "run_times": {"this_calculation": ["VASP, rVV10 single point, 2 runs (3 atoms): 14 s (4×4×4 k-mesh, spin-polarised, light settings) and 19 s (7×7×7 k-mesh) on 16 vCPUs.", "The learned potential PET-OMat, finite-difference Hessian to precondition DFT's relaxation (3 atoms): 9 s on 4 vCPUs (AMD EPYC).", "VASP, rVV10 relaxation (3 atoms, 4×4×4 k-mesh, 3 steps): 33 s on 16 vCPUs (AMD EPYC).", "VASP, rVV10 single point with band energies (3 atoms, 5×5×5 k-mesh, bands at 75 k-points): 27 s on 16 vCPUs (Intel Xeon).", "Together these used 25 vCPU-minutes."]}}